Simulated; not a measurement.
{"formula": "LaRh3Sn2", "space_group": "Imma", "property": "electric field gradients and quadrupole couplings", "method": {"name": "r²SCAN", "program": "dft", "known_error": "In our tests on 74 crystals, 83 quadrupole couplings of various elements lay typically 10% from the measured ones, and within 25% four times in five, though small ones can be far off."}, "notes": ["The gradients are for atoms at rest. Vzz is the tensor's principal value of largest size. A coupling is the size of eQVzz/h, for the isotope's tabulated quadrupole moment Q (Stone, IAEA, INDC(NDS)-0833, 2021). A site's number counts its element's sites in the structure's order.", "Spin–orbit coupling is left out, which can move the gradients at and beside Sn. In our tests it moved some heavy elements' by next to nothing, and Bi's in Bi₂Se₃ by over half."], "caution": "Some of these results are doubtful; see the notes after them.", "structure": {"cell": {"a": 7.944, "b": 10.186, "c": 5.983}, "sites": [["La", "4e", 0, 0.25, 0.6903], ["Rh", "4c", 0.25, 0.25, 0.25], ["Rh", "8f", 0.2788, 0, 0], ["Sn", "8h", 0, 0.083, 0.2048]], "relaxed_in": "r²SCAN", "starting_structure": "a guess, made by putting other elements into another crystal's structure, and relaxing or resizing it with learned potentials"}, "values": {"sites": {"La": {"Vzz_1e21_V_per_m2": 9.97, "asymmetry": 0.55, "Vzz_axis": "along a", "isotope": "139La", "quadrupole_coupling_size_MHz": 49.7, "highest_NQR_line_MHz": 10.3}, "Rh1": {"Vzz_1e21_V_per_m2": 2.62, "asymmetry": 0.99}, "Rh2": {"Vzz_1e21_V_per_m2": -1.27, "asymmetry": 0.23}, "Sn": {"Vzz_1e21_V_per_m2": -12.8, "asymmetry": 0.51}}}, "ground_state": {"method": "r²SCAN", "program": "dft", "energy_above_hull_meV_per_atom": 49, "magnetic_order": "none"}, "notes_on_the_results": {"notes": ["At Rh1, Rh2 and Sn, a coarser mesh of k-points may change the gradient by up to a quarter, or by 0.04 × 10²¹ V/m² where it is small.", "Where the asymmetry is near 1, Vzz's sign and axis say little.", "The remaining notes are on the crystal's structure and ground state.", "The crystal lies 49 meV per atom above another structure of this formula, one built by analogy with a form of CaRh₃Sn₂, in space group P6mm."]}, "run_times": {"this_property": ["r²SCAN single point with electric field gradients, 2 runs (12 atoms): 18 s (500 k-points) and 29 s (768 k-points) on 16 vCPUs (Intel Xeon)."]}}